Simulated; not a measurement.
{"material": "Os(0001) on LaScO₃(100) (orthorhombic perovskite structure)", "family": "metal films on oxides and halides", "design": {"metal": "Os(0001)", "substrate": "LaScO3(100)"}, "interface": "Os(0001) on LaScO₃(100) (orthorhombic perovskite structure)", "metal_structure": "hcp", "model": "A clean film on a clean face, at 0 K. It is strained to a common cell with at least six of its atoms to a layer, and never to a smaller one or a multiple of that, even where the two lattices match, so it usually meets the face at many different sites. The work of adhesion is the work to part them, or twice the metal's surface energy if that is less. The contact angle follows from it by the Young–Dupré equation.", "method": "r²SCAN+rVV10 with PAW at 450 eV, in the DFT code. The learned potential PET-MAD searched for the face's reconstruction and the film's placing, and DFT relaxed the lowest that it found, with the ceramic's lower half held and the film's outer layers rigid. There is no dipole correction. Each material's crystal and surface energy, and an insulator's band edges, were calculated once beforehand, and aren't among this design's timed runs.", "check_against_measurements": {"summary": "The work of adhesion was compared with published wetting, mostly read at second hand (Harding 1970, Ogino 1973, Li 1992, Gladkikh 2015, and others). Nearly all is of liquid drops, whose works were divided by 0.78, the median ratio of the liquids' measured tensions to the calculated surface energies. On 46 pairs, changes were 0.73 J/m² off, against 0.84 for predicting none, but changes of substrate alone were no better than predicting none, and Fe, Co and Ni on silica came out about 1 J/m² too low. So the least change is supported only for a change of metal. A single contact angle, fitted to all pairs, does better, at 0.60. Pairs that reacted in the laboratory were left out, though some are allowed here, such as Ti on MgO. The angle was not scored, and the height and the barrier are unchecked. Three pairs that were found later, on Y₂O₃ and BaTiO₃, were missed by 0.4 to 0.6 J/m², and leave those figures nearly as they are. Only 16 of the listed crystals were compared, so the rest are unchecked, as are films of Sb, Bi and compounds.", "properties": {"work of adhesion": {"bar": "missed, with an error in a change of 0.73 J/m² where at most 0.45 was allowed, and 73% of signs right where 80% were needed", "least_change_taken_as_resolved": "0.8 J/m²"}}, "failed": {"a work of adhesion's change between two substrates": "an error in a change of 0.68 J/m², against a bar of 0.45 and 0.60 for predicting no change"}}, "work_of_adhesion_J_per_m2": 1.69, "work_to_part_J_per_m2": 1.69, "work_to_part_before_sides_relax_J_per_m2": 2.07, "work_to_part_by_PET_MAD_J_per_m2": 1.29, "given_back_as_sides_relax_J_per_m2": {"film": 0.1, "ceramic": 0.28}, "contact_angle_degrees": 122, "metal_surface_energy_J_per_m2": 3.64, "ceramic_surface_energy_mean_of_both_faces_J_per_m2": 1.45, "first_layer_above_highest_ceramic_atom_angstrom": 2.03, "first_layer_to_nearest_ceramic_atom": {"Os–O": {"least_angstrom": 2.04, "mean_angstrom": 2.88, "film_atoms": 14, "film_atoms_near_the_least": 4, "near_means_within_angstrom": 0.35}, "Os–La": {"least_angstrom": 3.07, "mean_angstrom": 3.69, "film_atoms": 14, "film_atoms_near_the_least": 3, "near_means_within_angstrom": 0.35}, "Os–Sc": {"least_angstrom": 3.17, "mean_angstrom": 3.59, "film_atoms": 14, "film_atoms_near_the_least": 9, "near_means_within_angstrom": 0.35}}, "in_the_top_angstrom_of_a_cell_of_the_bare_face": "4 O, 1 La and 2 Sc", "area_angstrom2": 91.4, "film_principal_strains": [0.0601, -0.0456], "angle_as_laid_between_film_shortest_in_plane_bond_and_face_shortest_repeat_degrees": 0.0, "k_mesh": [5, 2, 1], "electron_barrier_with_HSE06_edges_eV": 2.84, "ceramic_HSE06_gap_on_its_mesh_eV": 5.86, "barrier_range_over_the_middle_atoms_eV": 0.3, "barrier_definition": "The bulk's HSE06 conduction edge, lined up on the electrostatic potential at the slab's middle atoms, less the slab's r²SCAN+rVV10 Fermi level. The range is the span of those atoms' line-ups. That span is between single sites of a thin, relaxed slab, and isn't the mean's error. In 173 test designs the innermost atoms alone moved the mean by at most about 0.25 eV.", "bulk_HSE06_and_r2SCAN_edges_seconds_on_16_CPUs": 309, "crystals": ["LaScO₃ is indexed in Pnma, with a = 5.776 Å, b = 8.071 Å, c = 5.665 Å, as DFT relaxed it. It started from the Crystallography Open Database's entry 1532823, which PET-MAD relaxed first."], "structure_relaxed_by_PET_MAD": {"cell_angstrom": [[0.0, 5.665, 0.0], [-16.143, 0.0, 0.0], [0.0, 0.0, 30.003]], "elements": ["O", "O", "O", "O", "La", "La", "O", "O", "Sc", "Sc", "Sc", "Sc", "O", "O", "La", "La", "O", "O", "O", "O", "O", "O", "O", "O", "La", "La", "O", "O", "Sc", "Sc", "Sc", "Sc", "O", "O", "La", "La", "O", "O", "O", "O", "O", "O", "O", "O", "La", "La", "O", "O", "Sc", "Sc", "Sc", "Sc", "O", "O", "La", "La", "O", "O", "O", "O", "O", "O", "O", "O", "La", "La", "O", "O", "Sc", "Sc", "Sc", "Sc", "O", "O", "La", "La", "O", "O", "O", "O", "Os", "Os", "Os", "Os", "Os", "Os", "Os", "Os", "Os", "Os", "Os", "Os", "Os", "Os", "Os", "Os", "Os", "Os", "Os", "Os", "Os", "Os", "Os", "Os", "Os", "Os", "Os", "Os", "Os", "Os", "Os", "Os", "Os", "Os", "Os", "Os", "Os", "Os", "Os", "Os", "Os", "Os", "Os", "Os", "Os", "Os", "Os", "Os", "Os", "Os", "Os", "Os", "Os", "Os", "Os", "Os"], "positions_angstrom": [[-4.155, 0.891, 5.501], [-12.227, 0.891, 5.501], [-7.952, 0.891, 5.5], [-16.024, 0.891, 5.5], [-2.018, 0.109, 6.211], [-10.09, 0.109, 6.211], [-6.054, 3.338, 6.114], [-14.126, 3.338, 6.114], [-16.042, 2.668, 6.434], [-7.97, 2.668, 6.434], [-4.138, 2.668, 6.433], [-12.209, 2.668, 6.433], [-2.018, 2.457, 6.499], [-10.09, 2.457, 6.499], [-6.055, 5.635, 6.536], [-14.126, 5.635, 6.536], [-3.653, 4.466, 7.526], [-11.725, 4.466, 7.526], [-0.382, 4.466, 7.526], [-8.454, 4.466, 7.526], [-4.447, 1.719, 8.154], [-12.518, 1.719, 8.154], [-7.659, 1.718, 8.153], [-15.73, 1.718, 8.153], [-2.019, 2.933, 8.971], [-10.09, 2.933, 8.971], [-6.054, 5.099, 9.076], [-14.125, 5.099, 9.076], [-16.12, 5.636, 9.234], [-8.049, 5.636, 9.234], [-4.059, 5.636, 9.233], [-12.13, 5.636, 9.233], [-2.018, 0.529, 9.326], [-10.09, 0.529, 9.326], [-6.054, 2.774, 9.602], [-14.125, 2.774, 9.602], [-3.618, 3.99, 10.446], [-11.69, 3.99, 10.446], [-0.418, 3.99, 10.446], [-8.489, 3.99, 10.446], [-4.426, 1.149, 11.0], [-12.517, 1.139, 10.972], [-7.653, 1.15, 10.987], [-15.755, 1.141, 10.99], [-2.023, 5.609, 11.896], [-10.088, 5.612, 11.882], [-6.049, 3.36, 12.029], [-14.129, 3.341, 12.022], [-0.021, 2.815, 12.171], [-8.083, 2.838, 12.148], [-4.016, 2.836, 12.178], [-12.09, 2.81, 12.142], [-2.022, 2.284, 12.397], [-10.083, 2.287, 12.292], [-6.048, 0.07, 12.428], [-14.132, 0.057, 12.405], [-3.684, 4.568, 13.316], [-11.713, 4.503, 13.304], [-0.396, 4.513, 13.328], [-8.426, 4.572, 13.292], [-4.407, 1.714, 13.949], [-12.492, 1.642, 13.868], [-7.717, 1.744, 13.932], [-15.743, 1.636, 13.907], [-2.016, 2.816, 14.85], [-10.064, 2.821, 14.748], [-6.09, 5.285, 14.83], [-14.089, 5.193, 14.792], [-0.029, 5.59, 15.058], [-8.164, 5.674, 15.045], [-3.993, 5.652, 15.083], [-12.046, 5.594, 15.003], [-2.004, 0.444, 15.052], [-10.119, 0.518, 14.957], [-6.066, 2.953, 15.187], [-14.089, 2.853, 15.185], [-3.929, 3.822, 15.959], [-11.772, 3.765, 15.985], [-0.053, 3.724, 15.937], [-8.426, 3.932, 16.01], [-1.924, -0.303, 18.08], [-1.927, 2.374, 18.142], [-4.233, 1.244, 18.049], [-6.551, 0.101, 18.033], [-4.212, 4.049, 17.981], [-6.514, 2.762, 18.14], [-8.806, 1.568, 18.066], [-11.166, 0.518, 18.056], [-8.766, 4.325, 17.997], [-11.288, 3.429, 17.948], [-13.416, 1.907, 18.105], [-15.79, 0.967, 18.037], [-13.501, 4.907, 18.091], [-15.857, 3.784, 17.955], [-1.181, 1.011, 20.2], [-1.19, 3.881, 20.155], [-3.53, 2.683, 20.171], [-5.797, 1.391, 20.192], [-3.507, -0.189, 20.142], [-5.805, 4.294, 20.152], [-8.116, 3.028, 20.17], [-10.455, 1.91, 20.149], [-8.107, 0.17, 20.13], [-10.404, 4.658, 20.108], [-12.716, 3.454, 20.146], [-15.056, 2.316, 20.158], [-12.691, 0.576, 20.198], [-15.058, 5.128, 20.15], [-1.956, -0.33, 22.347], [-1.956, 2.502, 22.347], [-4.262, 1.288, 22.347], [-6.568, 0.074, 22.347], [-4.262, 4.12, 22.347], [-6.568, 2.907, 22.347], [-8.874, 1.693, 22.347], [-11.18, 0.479, 22.347], [-8.874, 4.525, 22.347], [-11.18, 3.311, 22.347], [-13.486, 2.098, 22.347], [-15.792, 0.884, 22.347], [-13.486, 4.93, 22.347], [-15.792, 3.716, 22.347], [-1.187, 1.018, 24.503], [-1.187, 3.851, 24.503], [-3.493, 2.637, 24.503], [-5.799, 1.423, 24.503], [-3.493, -0.195, 24.503], [-5.799, 4.255, 24.503], [-8.105, 3.042, 24.503], [-10.411, 1.828, 24.503], [-8.105, 0.209, 24.503], [-10.411, 4.66, 24.503], [-12.718, 3.446, 24.503], [-15.024, 2.232, 24.503], [-12.718, 0.614, 24.503], [-15.024, 5.065, 24.503]]}, "structure_relaxed_by_DFT": {"cell_angstrom": [[0.0, 5.665, 0.0], [-16.143, 0.0, 0.0], [0.0, 0.0, 30.003]], "elements": ["O", "O", "O", "O", "La", "La", "O", "O", "Sc", "Sc", "Sc", "Sc", "O", "O", "La", "La", "O", "O", "O", "O", "O", "O", "O", "O", "La", "La", "O", "O", "Sc", "Sc", "Sc", "Sc", "O", "O", "La", "La", "O", "O", "O", "O", "O", "O", "O", "O", "La", "La", "O", "O", "Sc", "Sc", "Sc", "Sc", "O", "O", "La", "La", "O", "O", "O", "O", "O", "O", "O", "O", "La", "La", "O", "O", "Sc", "Sc", "Sc", "Sc", "O", "O", "La", "La", "O", "O", "O", "O", "Os", "Os", "Os", "Os", "Os", "Os", "Os", "Os", "Os", "Os", "Os", "Os", "Os", "Os", "Os", "Os", "Os", "Os", "Os", "Os", "Os", "Os", "Os", "Os", "Os", "Os", "Os", "Os", "Os", "Os", "Os", "Os", "Os", "Os", "Os", "Os", "Os", "Os", "Os", "Os", "Os", "Os", "Os", "Os", "Os", "Os", "Os", "Os", "Os", "Os", "Os", "Os", "Os", "Os", "Os", "Os"], "positions_angstrom": [[-4.155, 0.891, 5.501], [-12.227, 0.891, 5.501], [-7.952, 0.891, 5.5], [-16.024, 0.891, 5.5], [-2.018, 0.109, 6.211], [-10.09, 0.109, 6.211], [-6.054, 3.338, 6.114], [-14.126, 3.338, 6.114], [-16.042, 2.668, 6.434], [-7.97, 2.668, 6.434], [-4.138, 2.668, 6.433], [-12.209, 2.668, 6.433], [-2.018, 2.457, 6.499], [-10.09, 2.457, 6.499], [-6.055, 5.635, 6.536], [-14.126, 5.635, 6.536], [-3.653, 4.466, 7.526], [-11.725, 4.466, 7.526], [-0.382, 4.466, 7.526], [-8.454, 4.466, 7.526], [-4.447, 1.719, 8.154], [-12.518, 1.719, 8.154], [-7.659, 1.718, 8.153], [-15.73, 1.718, 8.153], [-2.019, 2.933, 8.971], [-10.09, 2.933, 8.971], [-6.054, 5.099, 9.076], [-14.125, 5.099, 9.076], [-16.12, 5.636, 9.234], [-8.049, 5.636, 9.234], [-4.059, 5.636, 9.233], [-12.13, 5.636, 9.233], [-2.018, 0.529, 9.326], [-10.09, 0.529, 9.326], [-6.054, 2.774, 9.602], [-14.125, 2.774, 9.602], [-3.618, 3.99, 10.446], [-11.69, 3.99, 10.446], [-0.418, 3.99, 10.446], [-8.489, 3.99, 10.446], [-4.427, 1.151, 10.995], [-12.515, 1.135, 10.972], [-7.66, 1.144, 10.982], [-15.758, 1.143, 10.988], [-2.019, 5.609, 11.922], [-10.088, 5.61, 11.869], [-6.054, 3.347, 12.056], [-14.123, 3.333, 12.044], [-0.022, 2.818, 12.169], [-8.09, 2.827, 12.134], [-4.009, 2.835, 12.168], [-12.086, 2.806, 12.129], [-2.019, 2.301, 12.378], [-10.084, 2.291, 12.259], [-6.039, 0.068, 12.413], [-14.144, 0.052, 12.394], [-3.712, 4.554, 13.308], [-11.712, 4.497, 13.292], [-0.361, 4.515, 13.311], [-8.436, 4.541, 13.297], [-4.395, 1.714, 13.925], [-12.457, 1.657, 13.858], [-7.741, 1.732, 13.901], [-15.757, 1.651, 13.898], [-2.011, 2.814, 14.846], [-10.073, 2.835, 14.726], [-6.094, 5.313, 14.818], [-14.084, 5.22, 14.783], [-0.022, 5.606, 15.054], [-8.164, 5.669, 15.004], [-3.995, 5.664, 15.066], [-12.038, 5.608, 14.966], [-2.006, 0.418, 14.988], [-10.112, 0.527, 14.966], [-6.066, 2.978, 15.089], [-14.083, 2.884, 15.12], [-3.939, 3.829, 15.958], [-11.794, 3.807, 15.988], [-0.045, 3.742, 15.931], [-8.413, 3.924, 16.016], [-1.956, -0.3, 18.073], [-1.951, 2.354, 18.115], [-4.239, 1.189, 18.045], [-6.604, 0.128, 18.039], [-4.228, 4.021, 17.976], [-6.525, 2.749, 18.119], [-8.834, 1.581, 18.063], [-11.191, 0.488, 18.066], [-8.769, 4.306, 17.995], [-11.329, 3.433, 17.941], [-13.433, 1.891, 18.085], [-15.824, 0.957, 18.032], [-13.53, 4.949, 18.074], [-15.88, 3.734, 17.962], [-1.196, 1.0, 20.156], [-1.207, 3.836, 20.137], [-3.539, 2.63, 20.139], [-5.813, 1.378, 20.153], [-3.523, -0.223, 20.126], [-5.822, 4.254, 20.134], [-8.134, 3.008, 20.147], [-10.464, 1.861, 20.126], [-8.141, 0.164, 20.112], [-10.417, 4.613, 20.098], [-12.738, 3.431, 20.129], [-15.06, 2.255, 20.135], [-12.715, 0.567, 20.156], [-15.069, 5.077, 20.121], [-1.968, -0.367, 22.274], [-1.968, 2.465, 22.274], [-4.274, 1.251, 22.274], [-6.58, 0.038, 22.274], [-4.274, 4.084, 22.274], [-6.58, 2.87, 22.274], [-8.886, 1.656, 22.274], [-11.192, 0.442, 22.274], [-8.886, 4.488, 22.274], [-11.192, 3.274, 22.274], [-13.498, 2.061, 22.274], [-15.804, 0.847, 22.274], [-13.498, 4.893, 22.274], [-15.804, 3.679, 22.274], [-1.199, 0.982, 24.429], [-1.199, 3.814, 24.429], [-3.505, 2.6, 24.429], [-5.811, 1.386, 24.429], [-3.505, -0.232, 24.429], [-5.811, 4.218, 24.429], [-8.117, 3.005, 24.429], [-10.423, 1.791, 24.429], [-8.117, 0.172, 24.429], [-10.423, 4.623, 24.429], [-12.73, 3.409, 24.429], [-15.036, 2.196, 24.429], [-12.73, 0.577, 24.429], [-15.036, 5.028, 24.429]]}, "run_times": ["search of a film's placings with PET-MAD (136 atoms): 164 s on 16 vCPUs (Intel Xeon).", "r²SCAN+rVV10 relaxation of a slab, 5 runs (56 to 136 atoms): 53 to 667 s each on 16 vCPUs (AMD EPYC, Intel Xeon).", "r²SCAN+rVV10 levels of a slab (136 atoms): 156 s on 16 vCPUs (AMD EPYC)."]}